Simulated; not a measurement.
{"formula": "MoB3", "space_group": "R-3m", "property": "surface energy and work function", "of": {"face": "(1 0 -1 1)", "termination": "2 B, with Mo at 0.69 Å, 2 B at 1.36 Å and Mo at 2.03 Å beneath it as cut"}, "method": {"name": "r²SCAN on a slab", "program": "dft", "known_error": "In our r²SCAN tests, work functions were 0.2 eV too low on average and up to 0.7 (37 faces of 16 crystals), and five elements' mean surface energies within 21% of measurement; compounds' are untested."}, "notes": ["The surface stress is rough: in our test on one face of a metal, it went from 0.8 to 1.9 N/m with the mesh and the thickness.", "The cut breaks 22.2 Mo–B (2.34 Å), 11.1 B–B (1.72 Å) and 5.6 Mo–Mo (3.01 Å) bonds per nm², for the two new faces together.", "The slab is bare and stoichiometric. A learned potential (PET-OMat) chose its cut and starting positions, from which r²SCAN relaxed it. A reconstruction may have been missed, and no other thickness was tried."], "structure": {"cell": {"a": 5.205, "c": 9.353}, "sites": [["Mo", "6c", 0, 0, 0.1647], ["B", "18f", 0.3349, 0, 0]], "relaxed_in": "r²SCAN", "starting_structure": "a calculated one from the Materials Project", "slab": {"atoms": 24, "thickness_A": 12.2, "surface_cell": {"a": 4.33, "b": 4.33, "gamma": 106.1}}}, "values": {"surface_energy_J_per_m2": 2.77, "work_function_eV": 5.86, "tensile_surface_stress_averaged_over_directions_N_per_m": 1.4, "outer_atoms_move_out_from_slab_middle_A": {"B": -0.03}}, "ground_state": {"method": "r²SCAN", "program": "dft", "energy_above_hull_meV_per_atom": 2, "magnetic_order": "none"}, "run_times": {"this_property": ["The learned potential PET-OMat, first guess at the structure, which DFT may not use (8 atoms): 11 s on 4 vCPUs (AMD EPYC).", "The learned potential PET-OMat, screening and relaxations of candidate slabs, 4 runs (at most 112 atoms): from 32 s (1 face) to 3.4 min (13 faces) on 16 vCPUs, summing to 5.6 min.", "r²SCAN relaxation in a fixed cell, 3 runs (cell with vacuum): from 29 s (32 atoms, 49 k-points, 5 steps) to 1.9 min (32 atoms, 63 k-points, 6 steps) on 4 vCPUs (AMD EPYC), summing to 2.9 min.", "r²SCAN relaxation in a fixed cell, 2 runs (cell with vacuum): 8 s (32 atoms, 49 k-points, 7 steps) and 50 s (64 atoms, 36 k-points, 6 steps) on 16 vCPUs (AMD EPYC).", "r²SCAN single point, 8 runs: from 17 s (8 atoms, 2,541 k-points) to 2.5 min (32 atoms, 143 k-points, cell with vacuum) on 4 vCPUs, summing to 7.5 min.", "r²SCAN single point (64 atoms, 78 k-points, cell with vacuum): 47 s on 16 vCPUs (AMD EPYC).", "r²SCAN relaxation in a fixed cell (32 atoms, 49 k-points, cell with vacuum, 5 steps): 10 s on 16 vCPUs (AMD EPYC).", "r²SCAN single point (32 atoms, 121 k-points, cell with vacuum): 11 s on 16 vCPUs (AMD EPYC).", "Together these used 2.8 vCPU-hours.", "These runs were for 6 cuts of its faces together."]}}